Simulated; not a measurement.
{"formula": "ScF3", "space_group": "P6/mmm", "property": "orbital make-up of the electronic states", "method": {"name": "r²SCAN, with Löwdin's projections of the states", "program": "our DFT code", "known_error": "In our tests on 61 crystals, our DFT code and VASP agreed within 0.05 eV on a centre and 1 point on a share nine times in ten, but another choice of orbitals often changes a share by 10 to 60% of itself, and typically moves a centre by 0.1 eV, or by 0.3 for an early metal's d and 0.7 for a metal's p."}, "notes": ["Our DFT code projects the states on free atoms' orbitals, made orthogonal by Löwdin's method, and our own script averages over energy, so counts and shares are approximate.", "A shell's centre is the mean energy of the middle 80% of its filled states, over all its element's atoms, and its marks are the means around their 10% and 90% points. Its count includes its share of the bonds, so a formally empty shell has one too.", "What a shell has below the lowest energy that is counted, as in the 2s bands of N, O and F, is left out, so its count can be short.", "Energies are from the valence-band top, and states are counted down to −12 eV. A shell may have gaps between its marks, so its centre is a mean and needn't be a level. Weight in a distant band can pull a mark far out, and the centre too.", "The shares of the highest filled and the lowest empty state are means over any states that are degenerate with them. Those within 0.3 eV can differ, since a flatter band nearby can outweigh that state.", "Most metals' empty p shells aren't projected on, so their neighbours' counts and shares take in part of that weight.", "The d shell of Sc is wide enough to take in part of the neighbours' states, so its weight in the filled states can be too high.", "The remaining notes are on the crystal's structure and ground state.", "A real form can lie above another if it is made at high pressure or temperature. DFT can also misrank two forms, as r²SCAN puts rutile above anatase, and hcp Co above bcc.", "The gap of a halide in r²SCAN is typically 25 to 35% too narrow, by our tests."], "values": {"filled_shells": {"Sc 3d": {"electrons_per_atom": 1.0, "centre_eV": -2.01, "lower_mark_eV": -2.8, "upper_mark_eV": -1.0}, "F 2p": {"electrons_per_atom": 5.6, "centre_eV": -1.26, "lower_mark_eV": -2.5, "upper_mark_eV": -0.3}}, "shares_within_0.3_eV_of_the_valence_band_top_percent": {"F 2p": 100}, "shares_within_0.3_eV_of_the_conduction_band_bottom_percent": {"Sc 3d": 98, "F 2p": 2}, "shares_of_the_highest_filled_state_percent": {"F 2p": 100}, "shares_of_the_lowest_empty_state_percent": {"Sc 3d": 100}}, "structure": {"cell": {"a": 7.832, "c": 4.031}, "sites": [["Sc", "3f", 0.5, 0, 0], ["F", "3g", 0.5, 0, 0.5], ["F", "6l", 0.2141, 0.4282, 0]], "relaxed_in": "r²SCAN", "starting_structure": "a measured one from the Crystallography Open Database"}, "ground_state": {"method": "r²SCAN", "program": "our DFT code", "energy_above_hull_meV_per_atom": 9, "magnetic_order": "none"}, "notes_on_the_results": {"notes": ["The remaining notes are on the crystal's structure and ground state.", "The crystal lies 9 meV per atom above another structure of this formula, a measured one (COD 4127282) in space group Pm-3m."]}, "run_times": {"this_property": ["Our DFT code, r²SCAN single point with density of states (12 atoms, 96 k-points, 896-point k-mesh for the density of states): 6 s on 16 vCPUs (AMD EPYC)."]}}